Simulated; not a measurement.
{"formula": "Fr2NaMo3F12", "space_group": "R-3m", "property": "effective masses", "method": {"name": "r²SCAN+U without spin–orbit coupling or phonons, as the bare bands' conductivity masses, averaged over each edge's carriers at 300 K", "program": "The DFT code and BoltzTraP2 26.3.1"}, "notes": ["A carrier's mass is the harmonic mean over directions.", "The distance to the next band is the least at one k-point, among the states within 0.1 eV of the edge.", "A density-of-states mass is that of one band with both spins which would hold as many carriers.", "Spin–orbit coupling on its heavy atoms can change the masses markedly.", "The moments are held in their order, which a real crystal may have lost at 300 K. Another order, even of nearly the same energy, can halve or double a heavy mass.", "These masses can depend strongly on the U, and with the same U two codes differed by a quarter in one of our tests. Real carriers in such a crystal may hop as small polarons, which are left out.", "Coordinates of k are in the reciprocal axes of the conventional cell.", "The remaining notes are on the crystal's structure and ground state.", "Nearly all the compounds of Fr from which the hull is built are copies of like elements' compounds, so a missing competing phase is likelier than usual.", "The gap in r²SCAN+U may be too narrow, but a U on Mo or W can also open a gap in a crystal that is really a metal.", "r²SCAN+U can choose the wrong magnetic order, or give one to a crystal that really has none."], "caution": "Some of these results are doubtful; see the notes after them.", "values": {"electron_mass_mₑ": 0.6, "electron_masses_by_direction_mₑ": {"in the ab plane": 0.55, "along c": 0.74}, "electron_density_of_states_mass_mₑ": 0.38, "effective_density_of_conduction_states_at_300_K_per_cm3": 5.8e+18, "conduction_bottom_at": "Γ", "distance_to_the_next_conduction_band_of_its_spin_eV": 0.17, "distance_to_the_conduction_bottom_of_the_other_spin_eV": 0.08, "hole_mass_mₑ": 7.0, "hole_masses_by_direction_mₑ": {"in the ab plane": 4.9, "along c": 46}, "hole_density_of_states_mass_mₑ": 9.6, "effective_density_of_valence_states_at_300_K_per_cm3": 7.4e+20, "valence_top_at": "zone-boundary point k = (0, 0, 1.5)", "distance_to_the_next_valence_band_of_its_spin_eV": 0.0, "distance_to_the_valence_top_of_the_other_spin_eV": "over 3"}, "structure": {"cell": {"a": 7.737, "c": 19.25}, "sites": [["Fr", "6c", 0, 0, 0.369], ["Na", "3a", 0, 0, 0], ["Mo", "9d", 0.5, 0, 0.5], ["F", "18h", 0.1337, 0.8663, 0.1844], ["F", "18h", 0.1442, 0.8558, 0.9373]], "relaxed_in": "r²SCAN+U (U = 2.7 eV on Mo)", "starting_structure": "a guess, made by putting other elements into another crystal's structure, with its cell estimated from like compounds, by learned potentials and a fit to DFT's volumes"}, "ground_state": {"method": "r²SCAN+U", "program": "dft", "energy_above_hull_meV_per_atom": 2, "magnetic_order": "ferromagnetic", "kind_of_order_is_decided_in_this_method": false}, "notes_on_the_results": {"notes": ["Holes, whose edge lies at the zone-boundary point k = (0, 0, 1.5): 4.90 mₑ in the ab plane and 45.5 along c, with a harmonic mean of 6.97. Their density-of-states mass, that of one band with both spins which would hold as many carriers as all their valleys do, is 9.58 mₑ. Two bands of one spin meet at the edge, to within 5 meV. The other spin's edge lies about 3.05 eV lower.", "The remaining notes are on the crystal's structure and ground state.", "The magnetic order is undecided, since the lowest states are too close to rank with confidence."], "on_the_method": {"known_error": "We have no test on magnets or on bands as narrow as its holes', whose masses depend strongly on the functional and the U, and whose real carriers often hop as small polarons."}}, "run_times": {"this_property": ["r²SCAN+U single point with band energies, 5 runs (18 atoms, 128 k-points, spin-polarised): from 16 s (bands at 54 k-points) to 2.5 min (bands at 320 k-points) on 16 vCPUs, summing to 6.1 min.", "BoltzTraP2, band interpolation and Boltzmann transport (18 atoms, 11 bands, 222 irreducible k-points): 5 s on 4 vCPUs (AMD EPYC).", "Together these used 98 vCPU-minutes."]}}